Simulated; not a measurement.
{"material": "Cu(111) on B-ended ZrB₂(0001) (aluminium diboride structure)", "family": "metal films on borides", "design": {"metal": "Cu(111)", "substrate": "ZrB2(0001):B"}, "interface": "Cu(111) on B-ended ZrB₂(0001) (aluminium diboride structure)", "metal_structure": "fcc", "model": "A clean film on a clean face, at 0 K. It is strained to a common cell with at least six of its atoms to a layer, and never to a smaller one or a multiple of that, even where the two lattices match, so it usually meets the face at many different sites. The work of adhesion is the work to part them, or twice the metal's surface energy if that is less. The contact angle follows from it by the Young–Dupré equation.", "method": "r²SCAN+rVV10 with PAW at 450 eV, in the DFT code. The learned potential PET-MAD searched for the face's reconstruction and the film's placing, and DFT relaxed the lowest that it found, with the ceramic's lower half held and the film's outer layers rigid. There is no dipole correction. Each material's crystal and surface energy, and an insulator's band edges, were calculated once beforehand, and aren't among this design's timed runs.", "check_against_measurements": {"summary": "The work of adhesion was compared with published wetting, mostly read at second hand (Samsonov 1973, Passerone 2006 and 2007, and others). Nearly all is of liquid drops, whose works were divided by 0.78, the median ratio of the liquids' measured tensions to the calculated surface energies. On 18 pairs, changes were 1.21 J/m² off, against 1.36 for predicting none. All 18 were calculated to wet fully, though 13 were measured at over 90°, perhaps on oxidised faces. Each value is then twice the metal's surface energy, whatever the substrate. With one disputed pair, Cu on TiB₂, the method is no better than predicting no change. The height is unchecked. Those pairs are all on TiB₂, ZrB₂ and HfB₂, so the other borides are unchecked, as are films of Sb, Bi and compounds.", "properties": {"work of adhesion": {"bar": "missed, with an error in a change of 1.21 J/m² where at most 0.45 was allowed, and 55% of signs right where 80% were needed", "least_change_taken_as_resolved": "1.3 J/m²"}}}, "known_limit": "The work to part is the strained film's, while the metal's surface energy is the unstrained one. The contact angle, the cap on the work of adhesion and any interface energy therefore mix the two, and may be biased where the strain changes the film's area by over 5%, as it does in this cell. The size of that bias wasn't calculated.", "work_of_adhesion_J_per_m2": 3.71, "work_to_part_J_per_m2": 4.13, "work_to_part_before_sides_relax_J_per_m2": 4.36, "work_to_part_by_PET_MAD_J_per_m2": 3.32, "contact_angle_degrees": 0, "metal_surface_energy_J_per_m2": 1.85, "ceramic_surface_energy_mean_of_both_faces_J_per_m2": 4.35, "first_layer_above_highest_ceramic_atom_angstrom": 1.84, "first_layer_to_nearest_ceramic_atom": {"Cu–B": {"least_angstrom": 2.07, "mean_angstrom": 2.14}, "Cu–Zr": {"least_angstrom": 3.14, "mean_angstrom": 3.83}}, "area_angstrom2": 60.7, "film_principal_strains": [-0.0403, -0.0403], "angle_as_laid_between_film_shortest_in_plane_bond_and_face_shortest_repeat_degrees": 10.9, "k_mesh": [4, 4, 1], "structure_relaxed_by_PET_MAD": {"cell_angstrom": [[-7.91, 2.74, 0.0], [-6.328, -5.48, 0.0], [0.0, 0.0, 28.0]], "elements": ["B", "B", "B", "B", "B", "B", "B", "B", "B", "B", "B", "B", "B", "B", "Zr", "Zr", "Zr", "Zr", "Zr", "Zr", "Zr", "B", "B", "B", "B", "B", "B", "B", "B", "B", "B", "B", "B", "B", "B", "Zr", "Zr", "Zr", "Zr", "Zr", "Zr", "Zr", "B", "B", "B", "B", "B", "B", "B", "B", "B", "B", "B", "B", "B", "B", "Zr", "Zr", "Zr", "Zr", "Zr", "Zr", "Zr", "Cu", "Cu", "Cu", "Cu", "Cu", "Cu", "Cu", "Cu", "Cu", "Cu", "Cu", "Cu", "Cu", "Cu", "Cu", "Cu", "Cu", "Cu", "Cu", "Cu", "Cu", "Cu", "Cu", "Cu", "Cu", "Cu", "Cu", "Cu", "Cu", "Cu", "Cu", "Cu", "Cu", "Cu", "Cu", "Cu", "Cu", "Cu", "Cu", "Cu", "Cu", "Cu", "Cu", "Cu", "Cu", "Cu", "Cu", "Cu"], "positions_angstrom": [[-4.759, 0.898, 14.239], [-9.477, -1.824, 14.318], [-7.91, -4.542, 14.234], [-6.333, -1.813, 14.313], [-12.652, -1.826, 14.173], [-3.138, -1.831, 14.238], [-7.912, 0.901, 14.322], [-9.511, -3.644, 14.238], [-7.907, -0.913, 14.172], [-6.318, -3.661, 14.32], [-4.735, -0.935, 14.24], [-11.086, -0.913, 14.32], [-1.562, -0.896, 14.238], [-6.32, 1.839, 14.313], [-11.074, -2.739, 12.51], [-9.486, 0.004, 12.51], [-7.91, -2.735, 12.509], [-6.325, -0.0, 12.509], [-4.74, -2.739, 12.51], [-3.16, 0.003, 12.504], [-7.906, 2.747, 12.51], [-4.744, 0.915, 10.735], [-9.488, -1.824, 10.74], [-7.908, -4.565, 10.734], [-6.327, -1.824, 10.74], [-12.654, -1.825, 10.732], [-3.161, -1.825, 10.735], [-7.908, 0.914, 10.741], [-9.49, -3.653, 10.735], [-7.908, -0.913, 10.733], [-6.325, -3.654, 10.741], [-4.744, -0.913, 10.736], [-11.073, -0.914, 10.741], [-1.58, -0.912, 10.736], [-6.326, 1.829, 10.741], [-11.074, -2.74, 8.962], [-9.492, 0.0, 8.962], [-7.91, -2.74, 8.962], [-6.328, 0.0, 8.962], [-4.746, -2.74, 8.962], [-3.164, 0.0, 8.962], [0.0, 0.0, 8.962], [-4.746, 0.914, 7.189], [-9.492, -1.826, 7.189], [-7.91, -4.566, 7.189], [-6.328, -1.826, 7.189], [-12.655, -1.826, 7.189], [-3.164, -1.826, 7.189], [-7.91, 0.914, 7.189], [-9.493, -3.654, 7.189], [-7.911, -0.914, 7.189], [-6.329, -3.654, 7.189], [-4.747, -0.914, 7.189], [-11.074, -0.914, 7.189], [-1.583, -0.914, 7.189], [-6.329, 1.826, 7.189], [-11.074, -2.74, 5.5], [-9.492, -0.0, 5.5], [-7.91, -2.74, 5.5], [-6.328, -0.0, 5.5], [-4.746, -2.74, 5.5], [-3.164, 0.0, 5.5], [-0.0, 0.0, 5.5], [-14.218, 0.027, 16.282], [-10.265, -1.346, 16.284], [-16.622, -0.436, 16.181], [-12.637, -1.8, 16.228], [-11.064, -3.662, 16.186], [-17.386, -2.725, 15.568], [-15.033, -2.229, 16.191], [-13.429, -4.082, 16.282], [-13.413, 2.288, 16.182], [-9.461, 0.968, 16.198], [-7.893, -0.886, 16.223], [-11.812, 0.488, 16.201], [-14.476, 1.416, 18.331], [-10.524, 0.039, 18.335], [-8.94, -1.8, 18.333], [-12.887, -0.415, 18.338], [-11.322, -2.262, 18.336], [-17.646, -1.344, 18.285], [-15.279, -0.874, 18.333], [-13.705, -2.695, 18.334], [-12.108, -4.534, 18.332], [-16.077, -3.153, 18.288], [-8.165, 0.492, 18.336], [-12.098, 1.872, 18.28], [-6.833, 0.038, 20.444], [-10.788, 1.408, 20.444], [-9.206, -0.419, 20.444], [-13.161, 0.951, 20.444], [-11.579, -0.875, 20.444], [-9.997, -2.702, 20.444], [-15.534, 0.495, 20.444], [-13.952, -1.332, 20.444], [-12.37, -3.159, 20.444], [-16.325, -1.789, 20.444], [-14.743, -3.615, 20.444], [-18.698, -2.245, 20.444], [-14.216, 0.038, 22.5], [-10.261, -1.332, 22.5], [-16.589, -0.419, 22.5], [-12.634, -1.789, 22.5], [-11.052, -3.615, 22.5], [-17.38, -2.702, 22.5], [-15.007, -2.245, 22.5], [-13.425, -4.072, 22.5], [-13.425, 2.322, 22.5], [-9.47, 0.951, 22.5], [-7.888, -0.875, 22.5], [-11.843, 0.495, 22.5]]}, "structure_relaxed_by_DFT": {"cell_angstrom": [[-7.91, 2.74, 0.0], [-6.328, -5.48, 0.0], [0.0, 0.0, 28.0]], "elements": ["B", "B", "B", "B", "B", "B", "B", "B", "B", "B", "B", "B", "B", "B", "Zr", "Zr", "Zr", "Zr", "Zr", "Zr", "Zr", "B", "B", "B", "B", "B", "B", "B", "B", "B", "B", "B", "B", "B", "B", "Zr", "Zr", "Zr", "Zr", "Zr", "Zr", "Zr", "B", "B", "B", "B", "B", "B", "B", "B", "B", "B", "B", "B", "B", "B", "Zr", "Zr", "Zr", "Zr", "Zr", "Zr", "Zr", "Cu", "Cu", "Cu", "Cu", "Cu", "Cu", "Cu", "Cu", "Cu", "Cu", "Cu", "Cu", "Cu", "Cu", "Cu", "Cu", "Cu", "Cu", "Cu", "Cu", "Cu", "Cu", "Cu", "Cu", "Cu", "Cu", "Cu", "Cu", "Cu", "Cu", "Cu", "Cu", "Cu", "Cu", "Cu", "Cu", "Cu", "Cu", "Cu", "Cu", "Cu", "Cu", "Cu", "Cu", "Cu", "Cu", "Cu", "Cu"], "positions_angstrom": [[-4.75, 0.887, 14.196], [-9.488, -1.832, 14.281], [-7.929, -4.548, 14.196], [-6.326, -1.816, 14.281], [-12.657, -1.828, 14.185], [-3.139, -1.816, 14.198], [-7.918, 0.91, 14.29], [-9.517, -3.661, 14.194], [-7.911, -0.914, 14.181], [-6.33, -3.659, 14.29], [-4.724, -0.929, 14.199], [-11.082, -0.907, 14.288], [-1.577, -0.886, 14.198], [-6.319, 1.828, 14.28], [-11.077, -2.744, 12.505], [-9.49, 0.002, 12.507], [-7.914, -2.738, 12.505], [-6.328, -0.003, 12.506], [-4.742, -2.74, 12.507], [-3.164, 0.001, 12.469], [-7.912, 2.744, 12.506], [-4.75, 0.914, 10.728], [-9.491, -1.826, 10.733], [-7.907, -4.564, 10.728], [-6.329, -1.826, 10.733], [-12.656, -1.827, 10.73], [-3.163, -1.831, 10.728], [-7.91, 0.912, 10.733], [-9.493, -3.649, 10.727], [-7.91, -0.913, 10.73], [-6.327, -3.653, 10.734], [-4.749, -0.916, 10.727], [-11.075, -0.913, 10.734], [-1.578, -0.914, 10.727], [-6.328, 1.828, 10.733], [-11.074, -2.74, 8.962], [-9.492, 0.0, 8.962], [-7.91, -2.74, 8.962], [-6.328, 0.0, 8.962], [-4.746, -2.74, 8.962], [-3.164, 0.0, 8.962], [0.0, 0.0, 8.962], [-4.746, 0.914, 7.189], [-9.492, -1.826, 7.189], [-7.91, -4.566, 7.189], [-6.328, -1.826, 7.189], [-12.655, -1.826, 7.189], [-3.164, -1.826, 7.189], [-7.91, 0.914, 7.189], [-9.493, -3.654, 7.189], [-7.911, -0.914, 7.189], [-6.329, -3.654, 7.189], [-4.747, -0.914, 7.189], [-11.074, -0.914, 7.189], [-1.583, -0.914, 7.189], [-6.329, 1.826, 7.189], [-11.074, -2.74, 5.5], [-9.492, 0.0, 5.5], [-7.91, -2.74, 5.5], [-6.328, 0.0, 5.5], [-4.746, -2.74, 5.5], [-3.164, 0.0, 5.5], [-0.0, 0.0, 5.5], [-14.218, 0.037, 16.249], [-10.268, -1.344, 16.249], [-16.613, -0.417, 16.094], [-12.641, -1.792, 16.25], [-11.074, -3.637, 16.096], [-17.388, -2.718, 15.607], [-15.023, -2.226, 16.116], [-13.437, -4.072, 16.248], [-13.426, 2.299, 16.11], [-9.464, 0.96, 16.122], [-7.893, -0.877, 16.247], [-11.825, 0.484, 16.123], [-14.469, 1.416, 18.292], [-10.522, 0.035, 18.279], [-8.94, -1.813, 18.289], [-12.884, -0.414, 18.304], [-11.318, -2.273, 18.302], [-17.647, -1.353, 18.196], [-15.281, -0.879, 18.276], [-13.71, -2.698, 18.304], [-12.106, -4.539, 18.273], [-16.078, -3.156, 18.212], [-8.171, 0.492, 18.292], [-12.095, 1.867, 18.209], [-6.834, 0.032, 20.386], [-10.789, 1.402, 20.386], [-9.207, -0.425, 20.386], [-13.162, 0.945, 20.386], [-11.58, -0.882, 20.386], [-9.998, -2.708, 20.386], [-15.535, 0.488, 20.386], [-13.953, -1.338, 20.386], [-12.371, -3.165, 20.386], [-16.326, -1.795, 20.386], [-14.744, -3.622, 20.386], [-18.699, -2.252, 20.386], [-14.217, 0.032, 22.442], [-10.262, -1.338, 22.442], [-16.59, -0.425, 22.442], [-12.635, -1.795, 22.442], [-11.053, -3.622, 22.442], [-17.38, -2.708, 22.442], [-15.008, -2.252, 22.442], [-13.426, -4.078, 22.442], [-13.426, 2.315, 22.442], [-9.471, 0.945, 22.442], [-7.889, -0.882, 22.442], [-11.844, 0.488, 22.442]]}, "work_of_adhesion_is_capped": "The calculated work to part is larger than the metal's own work of cohesion, so the work of adhesion is the latter. The work to part is the interface's, and a margin of under about 0.1 J/m² doesn't settle which would break first.", "run_times": ["search of a film's placings with PET-MAD (111 atoms): 115 s on 16 vCPUs (AMD EPYC).", "r²SCAN+rVV10 relaxation of a slab, 5 runs (48 to 111 atoms): 49 to 278 s each on 16 vCPUs (AMD EPYC, Intel Xeon)."]}